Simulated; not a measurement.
{"formula": "Cd7ZnTe8", "space_group": "F-43m", "property": "point defect", "of": {"defect": "Ni on Zn's site"}, "method": {"name": "HSE06 supercell at one k-point, with the atoms held where r²SCAN+rVV10 left them after a search in PBEsol, and corrected for its size", "program": "VASP 6.6.1, with our DFT code for the band gap and the permittivities, and pydefect 0.10.1 for the correction", "known_error": "Twelve levels of V to Ni in five semiconductors, none an oxide or halide, lay 0.2 eV too near the valence band on average and up to 0.75."}, "notes": ["Charges from +4 to −2 were calculated, in a supercell of 64 atoms whose images lie 12.9 Å apart. There, at one mean-value k-point, away from Γ, VASP relaxed 30 defect structures with PBEsol, and then, with r²SCAN+rVV10, the best at each charge that the defect held. A relaxation stops, often at its first step in the second functional, once it is predicted to gain under 4 meV more in the first or 8 meV in the second, and that gain is counted. One that runs out of steps may have up to 50 meV left. The size correction (after Kumagai and Oba) uses a static permittivity of 10.5.", "Where Ni has a partly filled d or f shell, its levels are less sure, since its structures and spins are r²SCAN's, and a hybrid too can misplace such a shell.", "An electron that might trap itself beside it wasn't sought. Only the nearest neighbours are listed, so longer bonds may be left out.", "The remaining notes are on the crystal's structure and ground state.", "Without spin–orbit coupling, a narrow gap in r²SCAN+rVV10 of a compound of Sb, Te, Hg or Tl can be too wide as well as too narrow.", "With spin–orbit coupling a gap in r²SCAN+rVV10 is usually too narrow, so it needn't be nearer the real one than the gap without."], "caution": "The crystal's structure or ground state is in some doubt; see the notes after the results.", "values": {"host_band_gap_eV": 1.61, "stable_charges": [0, -1], "transition_levels": [{"charges": "0/-1", "above_valence_band_eV": 1.03, "below_conduction_band_eV": 0.57}]}, "structure": {"cell": {"a": 12.924}, "sites": [["Cd", "4a", 0, 0, 0], ["Cd", "24g", 0.0015, 0.25, 0.25], ["Zn", "4b", 0.5, 0.5, 0.5], ["Te", "16e", 0.3804, 0.3804, 0.3804], ["Te", "16e", 0.8749, 0.8749, 0.8749]], "relaxed_in": "r²SCAN+rVV10", "starting_structure": "an ordered model of a disordered alloy, made by putting other elements into a structure from the Materials Project or the Crystallography Open Database and relaxing it with the learned potential PET-OMat"}, "ground_state": {"method": "r²SCAN+rVV10", "program": "our DFT code", "energy_above_hull_meV_per_atom": 7, "magnetic_order": "none"}, "notes_on_the_results": {"notes": ["VASP then ran HSE06 on four of the defect's structures and on the perfect cell, with the atoms held. Those are the states that were stable in r²SCAN or might become so, and the hybrid hasn't tested any other charge. The valence-band top is the perfect cell's highest level, moved by r²SCAN's step from its k-point to the true top, and the gap of 1.6 eV is HSE06's by our DFT code. These values leave out spin–orbit coupling, which narrows the ground state's gap by 0.26 eV.", "As the Fermi level rises through the gap, the defect's charge goes from 0 to −1. (0/−1) lies 1.03 eV above the valence-band top and 0.57 eV below the conduction-band bottom. No positive state was found to be stable in the gap.", "Counting from the valence-band top, the study from r²SCAN+rVV10's energies, in the same gap, has (+1/0) at 0.06 eV; (0/−1) at 1.12 eV.", "At a charge of 0, with two unpaired electrons and 84% of the atoms' spin on one Ni, it has 4 Te at 2.59 Å, where Zn had 4 Te at 2.68 Å. At a charge of −1, with one unpaired electron and 96% of the atoms' spin on one Ni, it has 4 Te at 2.55 to 2.58 Å, where Zn had 4 Te at 2.68 Å.", "In HSE06 some of the charge is in a band at a charge of +1, so that state is left out.", "The remaining notes are on the crystal's structure and ground state.", "The ground state's band edges weren't searched for again with spin–orbit coupling, so its gap with that may be too wide."]}, "run_times": {"this_property": ["Our DFT code, r²SCAN single point, 2 runs (16 atoms): 9 s (16 k-points) and 15 s (4×4×4 k-mesh) on 4 vCPUs (AMD EPYC).", "Our DFT code, r²SCAN single point with band energies, 3 runs (16 atoms): from 8 s (16 k-points, bands at 2 k-points) to 26 s (16 k-points, bands at 22 k-points) on 4 vCPUs (AMD EPYC), summing to 53 s.", "Our DFT code, HSE06 single point (16 atoms, 3×3×3 k-mesh): 67 s on 16 vCPUs (AMD EPYC).", "Our DFT code, r²SCAN DFPT Γ-point phonons, permittivity and Born charges with their ground state (16 atoms, 4×4×4 k-mesh, 4×4×4 k-mesh for the density and further k-points of its own for the field's response): 3.0 min on 16 vCPUs (AMD EPYC).", "pydefect, finite-size charge corrections, 38 runs: 2 to 4 s each on 4 vCPUs, summing to 91 s.", "Its runs, timed or not, include those on the perfect crystal, and the semilocal search for the defect's structures."]}}